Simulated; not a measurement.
{"formula": "NiCu2Au4", "space_group": "I4/mmm", "property": "band gap", "method": {"name": "HSE06, without phonons or spin–orbit coupling", "program": "dft", "known_error": "In our tests HSE06 closed several narrow gaps, of up to 0.3 eV, and an optical one of 0.75 eV. A zero can also be false where the real crystal has a lower symmetry."}, "structure": {"cell": {"a": 5.615, "c": 7.004}, "sites": [["Ni", "2a", 0, 0, 0], ["Cu", "4c", 0, 0.5, 0], ["Au", "8f", 0.25, 0.25, 0.25]], "relaxed_in": "r²SCAN", "starting_structure": "a calculated one from the Alexandria database"}, "values": {"band_gap_eV": 0.0, "band_gap_with_spin_orbit_eV": null}, "ground_state": {"method": "r²SCAN", "program": "dft", "energy_above_hull_meV_per_atom": 66, "band_gap_eV": 0.0, "band_gap_with_spin_orbit_eV": 0.0, "magnetic_order": "none"}, "notes_on_the_results": {"notes": ["HSE06 with spin–orbit coupling wasn't run, since so plain a metal would have no gap with it either."]}, "run_times": {"this_property": ["HSE06 single point with band energies (7 atoms, 5×5×5 k-mesh, bands at 8 k-points): 10 s on 16 vCPUs (AMD EPYC)."]}}